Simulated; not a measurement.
{"formula": "La3LuBeS7", "space_group": "P6_3", "property": "phonon spectrum", "method": {"name": "harmonic phonons by finite displacements in r²SCAN", "program": "The DFT code for the forces and phonopy 4.13 for the interpolation, with our own scripts for the force constants and sums", "known_error": "In our tests of r²SCAN on insulators without moments, the highest optical frequency at Γ, without any longitudinal shift, was typically 1.3% from the measured one (91 crystals) and the entropy at 298 K 1.2% (62), with nine in ten within about 6 and 4%, but one soft polar mode was 30% too low."}, "notes": ["The force constants are from frozen waves at 4 distinct wavevectors, on a superlattice that is at least 12 Å across.", "The LO–TO splitting is from Born charges and ε∞ found by perturbation theory with r²SCAN.", "The optical frequencies at Γ are without the shift of the longitudinal modes.", "The sums over the modes are given whether or not the crystal survives to each temperature, and leave out anharmonicity and thermal expansion.", "An instability between the calculated wavevectors could be missed, as could a weak one to a uniform strain.", "The Debye temperature is that of a Debye spectrum with the same mean frequency, and can lie far from the usual one, which rests on the sound waves.", "The dispersion's lines are in the reciprocal axes of the conventional cell, and run from Γ up to the wave that doubles the primitive cell. A point with * is interpolated, which is least sure for the lowest branches, and can make a real mode imaginary. At ζ = 0 the longitudinal modes have their shift for that direction.", "The remaining notes are on the crystal's structure and ground state.", "The gap in r²SCAN is typically 20 to 30% too narrow, by our tests."], "structure": {"cell": {"a": 10.272, "c": 6.22}, "sites": [["La", "6c", 0.1397, 0.3968, 0], ["Lu", "2a", 0, 0, 0.2971], ["Be", "2b", "1/3", "2/3", 0.4118], ["S", "2b", "1/3", "2/3", 0.7585], ["S", "6c", 0.085, 0.2364, 0.5492], ["S", "6c", 0.1151, 0.5944, 0.2806]], "relaxed_in": "r²SCAN", "starting_structure": "a calculated one from the Materials Project"}, "values": {"has_imaginary_modes": false, "highest_frequency_cm-1": 496, "optical_frequencies_at_gamma_cm-1": [48, 61, 61, 63, 68, 68, 70, 77, 77, 79, 79, 82, 90, 90, 115, 115, 117, 117, 141, 141, 152, 152, 155, 157, 166, 166, 168, 173, 180, 186, 186, 186, 186, 194, 201, 201, 203, 203, 214, 214, 214, 215, 219, 219, 223, 223, 237, 237, 262, 262, 263, 263, 280, 285, 285, 287, 289, 304, 306, 314, 314, 317, 322, 454, 454, 465, 473, 473, 474], "highest_longitudinal_frequency_at_gamma_cm-1": 493, "frequencies_at_zone_boundary_cm-1": {"M": [36, 39, 46, 47, 57, 58, 65, 65, 68, 70, 73, 75, 80, 82, 85, 89, 95, 100, 105, 113, 123, 141, 143, 147, 155, 159, 164, 165, 172, 173, 178, 181, 182, 185, 191, 194, 195, 200, 201, 204, 207, 207, 212, 213, 221, 222, 222, 229, 231, 238, 239, 262, 262, 268, 277, 284, 286, 288, 296, 297, 301, 304, 311, 315, 316, 322, 455, 465, 470, 470, 474, 479], "A": [47, 47, 47, 47, 69, 69, 71, 71, 72, 72, 80, 80, 83, 83, 94, 94, 115, 115, 120, 120, 120, 120, 134, 134, 153, 153, 155, 155, 158, 158, 176, 176, 184, 184, 186, 186, 189, 189, 191, 191, 216, 216, 218, 218, 222, 222, 234, 234, 237, 237, 255, 255, 270, 270, 277, 277, 287, 287, 294, 294, 296, 296, 307, 307, 320, 320, 464, 464, 464, 464, 494, 494], "L": [48, 48, 55, 55, 61, 61, 68, 68, 70, 70, 77, 77, 88, 88, 102, 102, 111, 111, 114, 114, 128, 128, 132, 132, 148, 148, 156, 156, 165, 165, 172, 172, 180, 180, 186, 186, 190, 190, 194, 194, 213, 213, 220, 220, 223, 223, 237, 237, 239, 239, 254, 254, 264, 264, 275, 275, 287, 287, 293, 293, 299, 299, 307, 307, 318, 318, 464, 464, 465, 465, 493, 493]}, "dispersion_cm-1": {"(ζ, 0, 0)": {"ζ = 0": [0, 0, 0, 48, 61, 61, 63, 68, 69, 70, 77, 77, 79, 80, 82, 90, 90, 115, 115, 117, 118, 141, 141, 152, 155, 157, 166, 166, 168, 173, 180, 181, 185, 185, 186, 194, 194, 201, 203, 203, 208, 214, 214, 215, 215, 219, 219, 223, 237, 237, 237, 262, 263, 263, 280, 285, 285, 287, 289, 294, 305, 306, 314, 314, 317, 322, 454, 465, 473, 473, 474, 475], "ζ = 1/4*": [23, 24, 40, 47, 58, 60, 62, 65, 68, 70, 70, 74, 80, 84, 85, 91, 92, 106, 108, 118, 121, 141, 142, 151, 155, 160, 162, 166, 169, 173, 180, 182, 184, 185, 189, 193, 195, 200, 202, 204, 209, 210, 213, 214, 218, 221, 222, 224, 234, 238, 238, 262, 262, 265, 281, 282, 286, 287, 293, 295, 303, 305, 313, 315, 316, 322, 454, 465, 470, 472, 474, 478], "ζ = 1/2": [36, 39, 46, 47, 57, 58, 65, 65, 68, 70, 73, 75, 80, 82, 85, 89, 95, 100, 105, 113, 123, 141, 143, 147, 155, 159, 164, 165, 172, 173, 178, 181, 182, 185, 191, 194, 195, 200, 201, 204, 207, 207, 212, 213, 221, 222, 222, 229, 231, 238, 239, 262, 262, 268, 277, 284, 286, 288, 296, 297, 301, 304, 311, 315, 316, 322, 455, 465, 470, 470, 474, 479]}, "(ζ, ζ, 0)": {"ζ = 0": [0, 0, 0, 48, 61, 61, 63, 68, 69, 70, 77, 77, 79, 80, 82, 90, 90, 115, 115, 117, 118, 141, 141, 152, 155, 157, 166, 166, 168, 173, 180, 181, 185, 185, 186, 194, 194, 201, 203, 203, 208, 214, 214, 215, 215, 219, 219, 223, 237, 237, 237, 262, 263, 263, 280, 285, 285, 287, 289, 294, 305, 306, 314, 314, 317, 322, 454, 465, 473, 473, 474, 475], "ζ = 1/3*": [38, 47, 49, 49, 53, 53, 62, 64, 64, 71, 71, 79, 84, 84, 89, 90, 90, 98, 109, 109, 120, 141, 145, 145, 150, 162, 162, 169, 174, 175, 175, 179, 181, 189, 189, 191, 198, 200, 200, 204, 204, 209, 209, 220, 220, 220, 224, 229, 229, 238, 238, 262, 262, 268, 283, 285, 285, 290, 290, 297, 302, 302, 311, 316, 316, 323, 456, 466, 466, 473, 473, 478], "ζ = 1/2": [36, 39, 46, 47, 57, 58, 65, 65, 68, 70, 73, 75, 80, 82, 85, 89, 95, 100, 105, 113, 123, 141, 143, 147, 155, 159, 164, 165, 172, 173, 178, 181, 182, 185, 191, 194, 195, 200, 201, 204, 207, 207, 212, 213, 221, 222, 222, 229, 231, 238, 239, 262, 262, 268, 277, 284, 286, 288, 296, 297, 301, 304, 311, 315, 316, 322, 455, 465, 470, 470, 474, 479]}, "(0, 0, ζ)": {"ζ = 0": [0, 0, 0, 51, 61, 61, 65, 68, 68, 70, 77, 77, 79, 79, 82, 90, 90, 115, 115, 117, 117, 141, 141, 152, 152, 157, 160, 166, 166, 168, 180, 185, 185, 186, 186, 194, 201, 201, 203, 203, 210, 214, 214, 214, 219, 219, 223, 223, 237, 237, 251, 262, 262, 263, 263, 280, 285, 285, 289, 290, 305, 314, 314, 314, 317, 326, 454, 454, 473, 473, 474, 493], "ζ = 1/4*": [33, 34, 54, 54, 57, 60, 63, 70, 71, 77, 79, 79, 81, 86, 86, 87, 89, 115, 115, 116, 120, 134, 144, 146, 154, 154, 156, 161, 163, 168, 176, 179, 184, 186, 187, 190, 192, 194, 194, 198, 214, 214, 217, 217, 221, 222, 222, 230, 237, 241, 249, 264, 267, 269, 272, 273, 280, 286, 293, 293, 302, 303, 310, 313, 319, 323, 457, 458, 470, 470, 483, 495], "ζ = 1/2": [47, 47, 47, 47, 69, 69, 71, 71, 72, 72, 80, 80, 83, 83, 94, 94, 115, 115, 120, 120, 120, 120, 134, 134, 153, 153, 155, 155, 158, 158, 176, 176, 184, 184, 186, 186, 189, 189, 191, 191, 216, 216, 218, 218, 222, 222, 234, 234, 237, 237, 255, 255, 270, 270, 277, 277, 287, 287, 294, 294, 296, 296, 307, 307, 320, 320, 464, 464, 464, 464, 494, 494]}}, "density_of_states": {"bin_width_cm-1": 25, "percent_of_modes": [0, 3, 11, 8, 6, 5, 9, 12, 10, 6, 5, 8, 7, 0, 0, 0, 0, 0, 6, 3]}, "mean_frequency_cm-1": 202, "mean_frequency_by_element_cm-1": {"La": 101, "Lu": 116, "Be": 435, "S": 225}, "debye_temperature_of_the_mean_frequency_K": 388, "widest_gap_cm-1": 128, "branch_groups": [{"branches": 66, "range_cm-1": [0, 326], "kinetic_energy_percent": {"S": 63, "La": 27}}, {"branches": 6, "range_cm-1": [454, 496], "kinetic_energy_percent": {"Be": 87, "S": 12}}], "zero_point_energy_meV_per_atom": 37.6, "vibrational_free_energy_meV_per_atom": {"50 K": 37, "100 K": 33, "200 K": 16, "298 K": -12, "600 K": -138, "1000 K": -363}, "vibrational_entropy_J_per_K_mol_atoms": {"50 K": 3.6, "100 K": 10.5, "200 K": 22.5, "298 K": 31.2, "600 K": 47.7, "1000 K": 60.2}, "isochoric_heat_capacity_J_per_K_mol_atoms": {"50 K": 6.4, "100 K": 13.8, "200 K": 20.5, "298 K": 22.6, "600 K": 24.3, "1000 K": 24.7}, "isochoric_specific_heat_at_298_K_J_per_g_K": 0.329, "mean_on_site_force_constant_N_per_m": {"La": 107, "Lu": 186, "Be": 106, "S": 105}, "rms_displacement_along_one_axis_at_298_K_Å": {"La": 0.098, "Lu": 0.085, "Be": 0.104, "S": 0.095}, "rms_displacement_along_one_axis_at_0_K_Å": {"La": 0.039, "Lu": 0.033, "Be": 0.071, "S": 0.052}, "rms_displacement_by_axis_at_298_K_Å": {"La": {"c": 0.108, "perpendicular to c": 0.092}, "Lu": {"c": 0.073, "perpendicular to c": 0.091}, "Be": {"c": 0.098, "perpendicular to c": 0.107}, "S": {"c": 0.096, "perpendicular to c": 0.095}}}, "ground_state": {"method": "r²SCAN", "program": "dft", "energy_above_hull_meV_per_atom": 95, "magnetic_order": "none"}, "notes_on_the_results": {"notes": ["The zone's boundary is listed only where a wave doubles the cell. The softest mode there has 54% of its kinetic energy on Lu, 28% on S and 18% on La, and moves the atoms mostly along c."]}, "run_times": {"this_property": ["r²SCAN single point (24 atoms, 72 k-points): 54 s on 4 vCPUs (AMD EPYC).", "r²SCAN single point, 108 runs: from 18 s (24 atoms, 72 k-points) to 2.0 min (48 atoms, 36 k-points) on 16 vCPUs, summing to 1.7 h.", "r²SCAN DFPT permittivity and Born charges with their ground state (24 atoms, 45 k-points, further k-points of its own for the field's response): 89 s on 16 vCPUs (AMD EPYC).", "phonopy, phonon spectrum and thermal properties from given force constants (24 atoms): 5 s on 4 vCPUs (AMD EPYC).", "phonopy, phonon density of states from given force constants (24 atoms): 3 s on 4 vCPUs (AMD EPYC).", "phonopy, phonon dispersion from given force constants (24 atoms): 2 s on 4 vCPUs (AMD EPYC).", "Together these used 28 vCPU-hours."]}}